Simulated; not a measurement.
{"formula": "NbVW14", "space_group": "Cmmm", "property": "Bader charges", "method": {"name": "r²SCAN, with Bader's analysis of the density", "program": "our DFT code", "known_error": "In our tests on over 100 crystals, our DFT code's and VASP's mean charges of an element differed by 0.01 e in the median, and by about 0.3 e at most, in perchlorates, where our DFT code's match a calculation with all the electrons."}, "notes": ["Sites are numbered by element in the order of the structure's list, and are given only where an element's atoms differ by 0.05 e or more.", "A Bader charge is not an oxidation state: in a salt it's usually smaller, and in an alloy it also counts how the atoms share the space.", "Our own script averages the atoms' charges, and gives any maximum of the density on a bond between two like atoms of a non-metal or metalloid to those atoms.", "Electrons between the atoms, as in an electride, count as an atom's unless the density has a maximum there.", "The values leave out spin–orbit coupling."], "structure": {"cell": {"a": 6.326, "b": 8.958, "c": 8.951}, "sites": [["Nb", "2a", 0, 0, 0], ["V", "2b", 0.5, 0, 0], ["W", "2c", 0.5, 0, 0.5], ["W", "2d", 0, 0, 0.5], ["W", "4e", 0.25, 0.25, 0], ["W", "4f", 0.25, 0.25, 0.5], ["W", "8n", 0, 0.2507, 0.2496], ["W", "8o", 0.2522, 0, 0.2505]], "relaxed_in": "r²SCAN", "starting_structure": "a calculated one from the Alexandria database"}, "values": {"mean_charges_e": {"Nb": 0.79, "V": 0.87, "W": -0.12}, "charges_of_unlike_sites_e": {"W1": 0.02, "W2": 0.0, "W3": -0.31, "W4": -0.02, "W5": -0.09, "W6": -0.17}, "mean_basin_volumes_Å3": {"Nb": 13.3, "V": 10.4, "W": 16.4}}, "ground_state": {"method": "r²SCAN", "program": "our DFT code", "energy_above_hull_meV_per_atom": 10, "magnetic_order": "none"}, "run_times": {"this_property": ["Our DFT code, r²SCAN single point with Bader charges (16 atoms, 864 k-points): 70 s on 16 vCPUs (Intel Xeon)."]}}